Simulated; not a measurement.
{"formula": "Sr4CaPd2", "space_group": "Ima2", "property": "relaxed structure and formation energy", "method": {"name": "r²SCAN", "program": "dft", "known_error": "On alloys and other crystals with few anions or none in our tests, it missed measured formation enthalpies by 0.05 eV per atom and volumes by 1.5% on average. Its competing phases and elements may have used any of our builds. Put on one zero, their energies agreed within 0.13 meV per atom in nine of ten, but about one magnetic run in fifty ended in another state."}, "notes": ["A learned potential took the relaxation's first steps, and DFT finished it. No distortion of lower symmetry was looked for, except any that an order of spins or orbitals brings, so the crystal may be unstable against one.", "The hull is built from a list of measured and predicted phases of these elements, in the same method. Most of those were relaxed by a learned potential and then loosely by DFT, which in a few left the potential's cell as it was.", "In our tests the cohesive energies of 22 transition metals missed by 0.4 eV per atom on average, and a compound carries its elements' errors in proportion.", "The states at the Fermi level are averaged over about 0.1 eV.", "A label such as Sr1 counts that element's sites, in the structure's order.", "The formation energy is relative to fcc Sr (ferromagnetic in r²SCAN, unlike the real metal; the moments lower that metal by about 8 meV per Sr atom), fcc Ca and fcc Pd (ferromagnetic in r²SCAN, unlike the real metal; the moments lower that metal by about 10 meV per Pd atom).", "Our list of phases has no other structure of this formula, so none was compared."], "structure": {"cell": {"a": 8.405, "b": 17.934, "c": 7.13}, "sites": [["Sr", "4b", 0.25, 0.0071, 0.0045], ["Sr", "4b", 0.25, 0.1131, 0.5], ["Sr", "8c", 0.0074, 0.6909, 0.5476], ["Ca", "4b", 0.25, 0.597, 0.9938], ["Pd", "4a", 0, 0, 0.3074], ["Pd", "4b", 0.25, 0.2387, 0.7857]], "relaxed_in": "r²SCAN", "before_relaxation": {"source": "a calculated one from the Alexandria database", "space_group": "Ima2", "cell": {"a": 8.461, "b": 17.801, "c": 7.142}, "sites": [["Sr", "4b", 0.25, 0.0075, 0], ["Sr", "4b", 0.25, 0.1126, 0.4992], ["Sr", "8c", 0.0088, 0.6899, 0.5552], ["Ca", "4b", 0.25, 0.5988, 0.9936], ["Pd", "4a", 0, 0, 0.305], ["Pd", "4b", 0.25, 0.2365, 0.7914]]}}, "values": {"formation_energy_eV_per_atom": -0.336, "energy_above_hull_meV_per_atom": 86, "cohesive_energy_eV_per_atom": 2.83, "band_gap_eV": 0.0, "states_at_fermi_level_per_eV_per_atom": 0.54, "unenhanced_sommerfeld_coefficient_mJ_per_K2_per_mol_of_atoms": 1.27, "density_g_per_cm3": 3.73, "volume_Å3_per_atom": 38.38, "magnetic_order": "none", "dimensions_of_bonding": 3, "is_polar": true, "nearest_neighbours_Å": {"Sr–Pd": 2.98, "Ca–Pd": 3.03}, "neighbours": {"Sr1": "2 Pd at 3.02 Å (88° apart)", "Sr2": "4 Pd (1 at 3.04, 1 at 3.07 and 2 at 3.23 Å) and 1 Ca at 3.77 Å", "Sr3": "3 Pd (1 at 2.98, 1 at 3.03 and 1 at 3.89 Å, the nearest two 73° apart)", "Ca": "2 Pd at 3.03 Å (88° apart) and 1 Sr at 3.77 Å", "Pd1": "6 Sr (2 at 3.02, 2 at 3.23 and 2 at 3.89 Å) and 2 Ca at 3.03 Å", "Pd2": "6 Sr at 2.98 to 3.07 Å [octahedron, angles 85 to 102°]"}, "shortest_distances_of_other_pairs_Å": {"Pd–Pd": 3.59, "Sr–Sr": 3.95}, "lowest_mixture_of_other_formulas": [{"formula": "Sr7Pd3", "space_group": "Pnma", "share_of_atoms": 0.653, "formation_energy_eV_per_atom": -0.425, "structure_is_by_analogy": true}, {"formula": "Ca7Pd3", "space_group": "Pnma", "share_of_atoms": 0.204, "formation_energy_eV_per_atom": -0.503, "structure_is_by_analogy": true}, {"formula": "Sr4Pd", "space_group": "I4/mmm", "share_of_atoms": 0.143, "formation_energy_eV_per_atom": -0.294, "structure_is_from": "OQMD"}], "energy_above_that_mixture_meV_per_atom": 86}, "notes_on_the_results": {"notes": ["No moments survive from a start with parallel spins."]}, "run_times": {"relaxation_and_ground_state": ["The learned potential PET-MAD, first guess at the structure, which DFT may not use (14 atoms): 16 s on 4 vCPUs (AMD EPYC).", "r²SCAN single point, 2 runs (14 atoms): 33 s (75 k-points, light settings) and 2.8 min (24 k-points, spin-polarised) on 4 vCPUs (Intel Xeon).", "r²SCAN single point (14 atoms, 75 k-points, spin-polarised, light settings): 55 s on 16 vCPUs (Intel Xeon).", "r²SCAN relaxation, 2 runs (14 atoms): 40 s (160 k-points, 3 steps) and 42 s (72 k-points, 6 steps) on 16 vCPUs (Intel Xeon).", "r²SCAN single point with band energies (14 atoms, 96 k-points, bands at 77 k-points): 43 s on 16 vCPUs (Intel Xeon).", "Together these used 63 vCPU-minutes."]}}